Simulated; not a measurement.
{"formula": "ZnBeSe2", "space_group": "P-4m2", "property": "Seebeck coefficient against doping and temperature", "of": {"carriers": "holes"}, "method": {"name": "Boltzmann equation at a constant relaxation time, on HSE06's bands with spin–orbit coupling, as our own script fitted them to its levels and r²SCAN's", "program": "The DFT code and BoltzTraP2 26.3.1", "known_error": "In our only tests with gaps over 1 eV in r²SCAN, on three oxides and TiCoSb, whose gaps reach 2.2 eV, it fell short of all 14 measured coefficients, typically by a third."}, "notes": ["BoltzTraP2 interpolated the bands from 246 k-points that symmetry leaves distinct, and misses further points near the edges by about 1 meV.", "Each mass is that of one parabolic band with as many holes and the same conductivity or Seebeck coefficient.", "The values without an axis are for grains of all orientations side by side.", "While one sign of carrier conducts, the coefficient depends on how the relaxation time changes with energy, and not on its length. The second set of values has scattering in proportion to the density of states, which in doped crystals missed measurements by more, nearly always falling short, and sometimes had the wrong sign.", "Doping only moves the Fermi level in the static crystal's bands, which is crude at 10²¹ per cm³. Phonon drag and polarons are left out, and whether the crystal can be so doped or so heated isn't calculated.", "The remaining notes are on the crystal's structure and ground state.", "The gap in r²SCAN is typically 20 to 30% too narrow, by our tests."], "structure": {"cell": {"a": 3.812, "c": 5.469}, "sites": [["Zn", "1a", 0, 0, 0], ["Be", "1c", 0.5, 0.5, 0.5], ["Se", "2g", 0, 0.5, 0.275]], "relaxed_in": "r²SCAN", "starting_structure": "a calculated one from the Open Quantum Materials Database"}, "values": {"net_doping_per_cm3": [1e+18, 1e+19, 1e+20, 1e+21], "seebeck_coefficient_microvolt_per_K": {"300 K": [408, 230, 119, 43], "600 K": [565, 372, 204, 85], "900 K": [650, 454, 268, 123]}, "seebeck_coefficient_with_scattering_by_density_of_states_microvolt_per_K": {"300 K": [307, 129, 46, 16], "600 K": [440, 248, 104, 35], "900 K": [525, 330, 159, 55]}, "seebeck_coefficient_by_axis_microvolt_per_K": {"a": {"300 K": [402, 224, 118, 42], "600 K": [562, 369, 203, 83], "900 K": [648, 452, 267, 123]}, "c": {"300 K": [426, 244, 120, 45], "600 K": [573, 378, 206, 88], "900 K": [654, 457, 270, 125]}}, "conductivity_over_relaxation_time_1e18_per_ohm_m_s": {"300 K": [0.052, 0.48, 3.9, 34], "600 K": [0.041, 0.41, 3.8, 34], "900 K": [0.038, 0.38, 3.7, 33]}, "conductivity_over_relaxation_time_by_axis_1e18_per_ohm_m_s": {"a": {"300 K": [0.057, 0.53, 4.1, 36], "600 K": [0.044, 0.44, 4.0, 35], "900 K": [0.04, 0.4, 3.9, 34]}, "c": {"300 K": [0.04, 0.39, 3.5, 30], "600 K": [0.036, 0.36, 3.4, 30], "900 K": [0.033, 0.33, 3.3, 30]}}, "fermi_level_below_the_valence_band_top_eV": {"300 K": [-0.05, 0.01, 0.11, 0.34], "600 K": [-0.18, -0.06, 0.08, 0.33], "900 K": [-0.35, -0.17, 0.03, 0.31]}, "conductivity_mass_in_electron_masses": {"300 K": [0.54, 0.59, 0.72, 0.83], "600 K": [0.68, 0.69, 0.73, 0.84], "900 K": [0.75, 0.75, 0.77, 0.86]}, "seebeck_mass_in_electron_masses": {"300 K": [0.52, 0.57, 0.96, 1.4], "600 K": [0.87, 0.9, 1.1, 1.5], "900 K": [1.1, 1.1, 1.2, 1.6]}, "highest_power_factor_over_relaxation_time_1e10_W_per_m_K2_s": {"300 K": 6.6, "600 K": 24, "900 K": 50}, "doping_at_that_power_factor_per_cm3": {"300 K": 3e+20, "600 K": 1e+21, "900 K": 1e+21}, "seebeck_coefficient_at_that_power_factor_microvolt_per_K": {"300 K": 82, "600 K": 85, "900 K": 123}, "with_a_coefficient_of_at_least_100_microvolt_per_K": {"highest_power_factor_over_relaxation_time_1e10_W_per_m_K2_s": {"300 K": 6.3, "600 K": 23}, "doping_at_that_power_factor_per_cm3": {"300 K": 2e+20, "600 K": 7e+20}, "seebeck_coefficient_at_that_power_factor_microvolt_per_K": {"300 K": 101, "600 K": 101}}, "gap_of_these_bands_eV": 3.36}, "ground_state": {"method": "r²SCAN", "program": "dft", "energy_above_hull_meV_per_atom": 27, "magnetic_order": "none"}, "notes_on_the_results": {"notes": ["The bands are r²SCAN's, corrected by a fit to HSE06's own levels at 63 k-points. Near the edges the fit misses a point that is left out of it by about 5 meV, on average.", "The bands have a gap of 3.36 eV, against a gap of 2.89 eV in r²SCAN with spin–orbit coupling.", "Within 0.3 eV of their top, the valence bands have maxima at Γ (one valley) and at Γ (one valley, 0.14 eV lower).", "The highest power factor is sought among the dopings of 10¹⁷ to 10²¹ per cm³ that give the coefficient the carriers' own sign, and leave the Fermi level within 0.5 eV of the gap. At 600 and 900 K it is still rising at one of those limits. At 300 and 600 K its coefficient is under 100 μV/K in size, so the carriers' own conduction of heat would leave a poor thermoelectric."]}, "run_times": {"this_property": ["r²SCAN+SOC single point with band energies, 6 runs (4 atoms, 108 k-points): from 9 s (bands at 15 k-points) to 43 s (bands at 70 k-points) on 4 vCPUs (Intel Xeon), summing to 2.1 min.", "r²SCAN+SOC single point with band energies (4 atoms, 108 k-points, bands at 122 k-points): 8 s on 16 vCPUs (Intel Xeon).", "Gaussian-process model of a hybrid's correction to the bands, 3 runs: 1 to 2 s each on 4 vCPUs (AMD EPYC), summing to 4 s.", "HSE06+SOC single point with band energies, 2 runs (4 atoms, 64 k-points, light settings): 25 s (bands at 28 k-points) and 27 s (bands at 20 k-points) on 16 vCPUs (Intel Xeon).", "BoltzTraP2, band interpolation and Boltzmann transport (4 atoms, 12 bands, 246 irreducible k-points): 19 s on 4 vCPUs (AMD EPYC).", "BoltzTraP2, band interpolation and search for valleys (4 atoms, 12 bands, 246 irreducible k-points): 18 s on 4 vCPUs (AMD EPYC).", "Together these used 27 vCPU-minutes."]}}